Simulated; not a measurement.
{"formula": "BaF2", "space_group": "Fm-3m", "property": "surface energy and band edges", "of": {"face": "(3 3 1)", "termination": "F, with Ba at 0.35 Å beneath it as cut"}, "method": {"name": "r²SCAN on a slab, with HSE06 for the band edges that are marked so", "program": "dft", "known_error": "In our tests on ten faces, ionisation energies were on average 0.4 eV off in HSE06 and 0.8 in r²SCAN, and up to 1.1 and 1.7 too low (MgO), and seven faces' affinities 0.3 and 0.4 eV off on average, and up to 0.9 and 1.2; the surface energy is untested."}, "notes": ["The band edges are the crystal's own, and leave out the face's states in the gap.", "The cut breaks 14.4 Ba–F (2.68 Å) bonds per nm², for the two new faces together.", "The slab is bare and stoichiometric. A learned potential (PET-OMat) chose its cut and starting positions, from which r²SCAN relaxed it, with its middle held. A reconstruction may have been missed.", "The remaining notes are on the crystal's structure and ground state.", "The gap of a halide in r²SCAN is typically 25 to 35% too narrow, by our tests."], "caution": "Some of these results are doubtful; see the notes after them.", "structure": {"cell": {"a": 6.194}, "sites": [["Ba", "4a", 0, 0, 0], ["F", "8c", 0.25, 0.25, 0.25]], "relaxed_in": "r²SCAN", "starting_structure": "a measured one from the Crystallography Open Database", "slab": {"atoms": 42, "thickness_A": 19.9, "surface_cell": {"a": 4.38, "b": 9.79, "gamma": 77.1}}}, "values": {"surface_energy_J_per_m2": 0.45, "ionisation_energy_eV": 7.36, "electron_affinity_eV": -0.05, "ionisation_energy_hse06_eV": 8.38, "electron_affinity_hse06_eV": -0.39, "filled_surface_states_above_valence_top_eV": 0.27, "tensile_surface_stress_averaged_over_directions_N_per_m": 0.4, "outer_atoms_move_out_from_slab_middle_A": {"F": -0.07}}, "measured": ["Measured on BaF2 (Fm-3m): surface energy 0.28 J/m² (experimental).", "Measured on BaF2 (fluorite, Fm-3m): surface energy 0.28 J/m² (controlled cleavage)."], "ground_state": {"method": "r²SCAN", "program": "dft", "energy_above_hull_meV_per_atom": 0, "magnetic_order": "none"}, "notes_on_the_results": {"notes": ["The gap is wider than any in our tests, so the band edges may be off by more than in those."]}, "run_times": {"this_property": ["The learned potential PET-OMat, first guess at the structure, which DFT may not use (3 atoms): 16 s on 4 vCPUs (AMD EPYC).", "The learned potential PET-OMat, screening and relaxations of candidate slabs, 3 runs (at most 128 atoms): from 30 s (1 face) to 53 s (7 faces) on 16 vCPUs (AMD EPYC), summing to 2.0 min.", "r²SCAN relaxation in a fixed cell, 2 runs (16 k-points, cell with vacuum): 11 s (12 atoms, 4 steps) and 12 s (18 atoms, 2 steps) on 4 vCPUs (AMD EPYC).", "r²SCAN relaxation in a fixed cell, 6 runs (cell with vacuum): from 10 s (21 atoms, 12 k-points, 5 steps) to 37 s (60 atoms, 8 k-points, 4 steps) on 16 vCPUs (AMD EPYC), summing to 2.1 min.", "r²SCAN single point, 12 runs: from 5 s (3 atoms, 175 k-points) to 30 s (30 atoms, 20 k-points, cell with vacuum) on 4 vCPUs (AMD EPYC), summing to 2.7 min.", "r²SCAN single point, 4 runs (cell with vacuum): from 16 s (42 atoms, 10 k-points) to 40 s (60 atoms, 10 k-points) on 16 vCPUs (AMD EPYC), summing to 91 s.", "r²SCAN single point with band energies, 2 runs: 4 s (3 atoms, 5×5×5 k-mesh, bands at 1 k-point) and 18 s (18 atoms, 25 k-points, bands at 16 k-points, cell with vacuum) on 4 vCPUs (AMD EPYC).", "r²SCAN single point with band energies, 3 runs (cell with vacuum): from 23 s (30 atoms, 20 k-points, bands at 26 k-points) to 50 s (60 atoms, 10 k-points, bands at 21 k-points) on 16 vCPUs (AMD EPYC), summing to 1.8 min.", "HSE06 single point with band energies (3 atoms, 5×5×5 k-mesh, bands at 2 k-points): 7 s on 16 vCPUs (AMD EPYC).", "HSE06 single point, 4 runs (cell with vacuum): from 20 s (12 atoms, 9 k-points) to 8.2 min (42 atoms, 3 k-points) on 16 vCPUs (AMD EPYC), summing to 17 min.", "Together these used 6.7 vCPU-hours.", "These runs were for 4 cuts of its faces together."]}}